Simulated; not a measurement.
{"formula": "CsCdAsO4", "space_group": "R-3", "property": "spin–orbit splittings at the band edges", "method": {"name": "r²SCAN with spin–orbit coupling", "program": "dft", "known_error": "In our tests on 11 semiconductors with no atom heavier than tellurium, r²SCAN's split-off energies were typically 5% under the measured ones (in Carrier and Wei, arXiv:cond-mat/0403409), while its gaps are usually too narrow, and its spin splittings have had only one test against measurement (Sakano et al., arXiv:1205.3005)."}, "notes": ["The bands, and so the gap, were made self-consistent with spin–orbit coupling, with no atom moved.", "The crystal has an inversion, which with time reversal keeps every level twofold, so no band's spins are split.", "Coordinates of k are in the reciprocal axes of the conventional cell.", "The remaining notes are on the crystal's structure and ground state.", "The gap in r²SCAN is typically 20 to 30% too narrow, by our tests."], "caution": "The crystal's structure or ground state is in some doubt; see the notes after the results.", "values": {"r²SCAN_gap_without_the_coupling_eV": 3.02, "r²SCAN_gap_with_the_coupling_eV": 3.01, "valence_top_at": "near k = (0.65, −0.33, 0.32)", "conduction_bottom_at": "Γ", "valence_spin_splitting_meV": 0, "valence_spin_splitting_coefficient_α_eV_Å": 0, "conduction_spin_splitting_meV": 0, "conduction_spin_splitting_coefficient_α_eV_Å": 0}, "structure": {"cell": {"a": 5.395, "c": 31.361}, "sites": [["Cs", "6c", 0, 0, 0.2104], ["Cd", "6c", 0, 0, 0.3376], ["As", "6c", 0, 0, 0.0593], ["O", "6c", 0, 0, 0.1127], ["O", "18f", 0.0149, 0.3074, 0.9582]], "relaxed_in": "r²SCAN", "starting_structure": "a guess, made by putting other elements into another crystal's structure, and relaxing or resizing it with learned potentials"}, "ground_state": {"method": "r²SCAN", "program": "dft", "energy_above_hull_meV_per_atom": 0, "magnetic_order": "none"}, "notes_on_the_results": {"notes": ["Without the coupling, neither edge is a threefold level that lies clear of the other bands, so no split-off energy is given.", "The remaining notes are on the crystal's structure and ground state.", "Learned potentials relaxed some other structures of this formula and put them higher, and DFT didn't calculate them, so one may still be lower."]}, "run_times": {"this_property": ["r²SCAN+SOC single point with band energies (14 atoms, 49 k-points, with a search for the band edges over many further k-points): 24 s on 16 vCPUs (Intel Xeon)."]}}